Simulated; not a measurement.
{"formula": "TiVW2", "space_group": "Immm", "property": "relaxed structure and formation energy", "method": {"name": "r²SCAN", "program": "our DFT code", "known_error": "On magnetic metals in our tests, it missed measured formation enthalpies by 0.08 eV per atom and volumes by 2% on average. Its competing phases and elements may have used any of our builds. Put on one zero, their energies agreed within 0.13 meV per atom in nine of ten, but about one magnetic run in fifty ended in another state."}, "notes": ["A learned potential took the relaxation's first steps, and DFT finished it. No distortion of lower symmetry was looked for, except any that an order of spins or orbitals brings, so the crystal may be unstable against one.", "The values with spin–orbit coupling rest on a further run, with no atom moved and the spins started along c. All the others leave it out. In our tests on six compounds, our DFT code and VASP differed by 0.01 eV per atom on average in the coupling's effect on the formation energy.", "The hull is built from a list of measured and predicted phases of these elements, in the same method. Most of those were relaxed by a learned potential and then loosely by DFT, which in a few left the potential's cell as it was.", "In our tests the cohesive energies of 22 transition metals missed by 0.4 eV per atom on average, and a compound carries its elements' errors in proportion.", "The states at the Fermi level are averaged over about 0.1 eV.", "The formation energy is relative to ω-Ti (lower in r²SCAN than its usual form), bcc V and bcc W."], "caution": "Some of these results are doubtful; see the notes after them.", "values": {"formation_energy_eV_per_atom": -0.031, "energy_above_hull_meV_per_atom": 41, "cohesive_energy_eV_per_atom": 6.35, "band_gap_eV": 0.0, "states_at_fermi_level_per_eV_per_atom": 0.97, "unenhanced_sommerfeld_coefficient_mJ_per_K2_per_mol_of_atoms": 2.28, "density_g_per_cm3": 12.59, "volume_Å3_per_atom": 15.38, "magnetic_order": "antiferromagnetic", "kind_of_order_is_decided_in_this_method": true, "net_moment_μB_per_formula_unit": 0.0, "formation_energy_with_spin_orbit_eV_per_atom": -0.021, "band_gap_with_spin_orbit_eV": 0.0, "states_at_fermi_level_with_spin_orbit_per_eV_per_atom": 0.97, "dimensions_of_bonding": 3, "is_polar": false, "nearest_neighbours_Å": {"V–W": 2.65, "Ti–V": 2.73}, "neighbours": {"Ti": "4 V at 2.73 Å, 8 W (4 at 2.75 and 4 at 3.10 Å) and 2 Ti at 3.12 Å", "V": "8 W (4 at 2.65 and 4 at 3.18 Å), 4 Ti at 2.73 Å and 2 V at 3.12 Å", "W": "4 V (2 at 2.65 and 2 at 3.18 Å), 6 W (4 at 2.73 and 2 at 3.12 Å) and 4 Ti (2 at 2.75 and 2 at 3.10 Å)"}, "lowest_mixture_of_other_formulas": [{"formula": "VW2", "space_group": "I4/mmm", "share_of_atoms": 0.75, "formation_energy_eV_per_atom": -0.096, "structure_is_from": "OQMD"}, {"formula": "Ti", "share_of_atoms": 0.25}], "energy_above_that_mixture_meV_per_atom": 41}, "structure": {"cell": {"a": 3.124, "b": 4.47, "c": 8.811}, "sites": [["Ti", "2a", 0, 0, 0], ["V", "2c", 0.5, 0.5, 0], ["W", "4j", 0.5, 0, 0.2565]], "relaxed_in": "r²SCAN", "before_relaxation": {"source": "a calculated one, made by putting other elements into a structure from the Materials Project or the Crystallography Open Database and relaxing it with the learned potential PET-OMat", "space_group": "Immm", "cell": {"a": 3.121, "b": 4.528, "c": 8.779}, "sites": [["Ti", "2a", 0, 0, 0], ["V", "2c", 0.5, 0.5, 0], ["W", "4j", 0.5, 0, 0.2576]]}}, "notes_on_the_results": {"notes": ["Another structure of this formula, one from OQMD in space group F-43m, lies 13 meV per atom below the crystal. That structure has a formation energy of −0.045 eV per atom and 15.5 Å³ per atom, and is listed with 4 atoms in its primitive cell. On its own mesh of k-points, that structure's gap is zero in r²SCAN.", "Only some starts reach its moments, and DFT often gives such a metal moments that the real one lacks, so this one's may not be real."]}, "run_times": {"relaxation_and_ground_state": ["Our DFT code, r²SCAN single point, 20 runs: from 4 s (4 atoms, 576 k-points, light settings) to 1.8 min (8 atoms, 2,048 k-points, spin-polarised) on 4 vCPUs, summing to 6.1 min.", "Our DFT code, r²SCAN single point (16 atoms, 140 k-points, spin-polarised, light settings): 26 s on 16 vCPUs (AMD EPYC).", "Our DFT code, r²SCAN relaxation, 6 runs: from 9 s (4 atoms, 648 k-points, 6 steps) to 3.8 min (4 atoms, 3,456 k-points, spin-polarised, 9 steps) on 4 vCPUs (Intel Xeon), summing to 8.6 min.", "Our DFT code, r²SCAN relaxation (8 atoms, 2,048 k-points, spin-polarised, 6 steps): 8 s on one H100 GPU.", "Our DFT code, r²SCAN single point with band energies (8 atoms, 2,048 k-points, bands at 476 k-points, spin-polarised): 68 s on 16 vCPUs (AMD EPYC).", "Our DFT code, r²SCAN single point with density of states (8 atoms, 180 k-points, 1,440-point k-mesh for the density of states, spin-polarised): 71 s on 4 vCPUs (Intel Xeon Platinum 8124M).", "Our DFT code, r²SCAN+SOC single point with density of states (8 atoms, 180 k-points, 1,440-point k-mesh for the density of states): 60 s on 16 vCPUs (AMD EPYC).", "Together these used 1.7 vCPU-hours and 8 s of an H100."]}}